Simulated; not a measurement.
{"formula": "CaFeIn4", "space_group": "Pmma", "property": "Bader charges", "method": {"name": "r²SCAN, with Bader's analysis of the density", "program": "our DFT code", "known_error": "In our tests on over 100 crystals, our DFT code's and VASP's mean charges of an element differed by 0.01 e in the median, and by about 0.3 e at most, in perchlorates, where our DFT code's match a calculation with all the electrons."}, "notes": ["Sites are numbered by element in the order of the structure's list, and are given only where an element's atoms differ by 0.05 e or more.", "A Bader charge is not an oxidation state: in a salt it's usually smaller, and in an alloy it also counts how the atoms share the space.", "Our own script averages the atoms' charges, and gives any maximum of the density on a bond between two like atoms of a non-metal or metalloid to those atoms.", "Electrons between the atoms, as in an electride, count as an atom's unless the density has a maximum there.", "The remaining notes are on the crystal's structure and ground state.", "r²SCAN puts the magnetic metals Cr, Fe and Co too low in energy beside many of their compounds, so one that has been made can seem unstable, most of all where that element is among its competing phases.", "r²SCAN can give a metal moments that are too large, or that the real one lacks, and can choose the wrong order."], "values": {"mean_charges_e": {"Ca": 1.36, "Fe": -0.26, "In": -0.27}, "charges_of_unlike_sites_e": {"In1": -0.09, "In2": -0.33, "In3": -0.34}, "mean_basin_volumes_Å3": {"Ca": 15.6, "Fe": 17.0, "In": 26.6}}, "structure": {"cell": {"a": 8.699, "b": 4.234, "c": 7.56}, "sites": [["Ca", "2e", 0.25, 0, 0.389], ["Fe", "2e", 0.25, 0, 0.8066], ["In", "2a", 0, 0, 0], ["In", "2f", 0.25, 0.5, 0.0652], ["In", "4j", 0.0665, 0.5, 0.6848]], "relaxed_in": "r²SCAN", "starting_structure": "a calculated one from the Alexandria database"}, "ground_state": {"method": "r²SCAN", "program": "our DFT code", "energy_above_hull_meV_per_atom": 119, "magnetic_order": "antiferromagnetic"}, "run_times": {"this_property": ["Our DFT code, r²SCAN single point with Bader charges (24 atoms, 160 k-points, spin-polarised): 97 s on 16 vCPUs (Intel Xeon)."]}}